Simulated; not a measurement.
{"formula": "Sc3Pt4In", "space_group": "Pmma", "property": "electric field gradients and quadrupole couplings", "method": {"name": "r²SCAN", "program": "dft", "known_error": "These runs use's own PAW data, which differ from the ground state's."}, "notes": ["The gradients are for atoms at rest. Vzz is the tensor's principal value of largest size. A coupling is the size of eQVzz/h, for the isotope's tabulated quadrupole moment Q (Stone, IAEA, INDC(NDS)-0833, 2021). A site's number counts its element's sites in the structure's order.", "Spin–orbit coupling is left out, which can move the gradients at and beside Pt and In. In our tests it moved some heavy elements' by next to nothing, and Bi's in Bi₂Se₃ by over half."], "caution": "Some of these results are doubtful; see the notes after them.", "values": {"sites": {"Sc1": {"Vzz_1e21_V_per_m2": 1.58, "asymmetry": 0.56, "isotope": "45Sc", "quadrupole_coupling_size_MHz": 8.4, "highest_NQR_line_MHz": 1.74}, "Sc2": {"Vzz_1e21_V_per_m2": 0.32, "asymmetry": 0.31, "isotope": "45Sc", "quadrupole_coupling_size_MHz": 1.71, "highest_NQR_line_MHz": 0.362}, "Sc3": {"Vzz_1e21_V_per_m2": -1.01, "asymmetry": 0.15, "isotope": "45Sc", "quadrupole_coupling_size_MHz": 5.39, "highest_NQR_line_MHz": 1.15}, "Pt1": {"Vzz_1e21_V_per_m2": 6.97, "asymmetry": 0.51, "Vzz_axis": "at 36° to its shortest bond (to Sc)"}, "Pt2": {"Vzz_1e21_V_per_m2": 6.94, "asymmetry": 0.43, "Vzz_axis": "at 24° to its shortest bond (to Sc)"}, "In": {"Vzz_1e21_V_per_m2": null}}}, "structure": {"cell": {"a": 9.265, "b": 6.573, "c": 4.641}, "sites": [["Sc", "2a", 0, 0, 0], ["Sc", "2e", 0.25, 0, 0.4848], ["Sc", "2f", 0.25, 0.5, 0.4831], ["Pt", "4h", 0, 0.2404, 0.5], ["Pt", "4k", 0.25, 0.2417, 0.9751], ["In", "2b", 0, 0.5, 0]], "relaxed_in": "r²SCAN", "starting_structure": "a calculated one from the Alexandria database"}, "ground_state": {"method": "r²SCAN", "program": "dft", "energy_above_hull_meV_per_atom": 17, "magnetic_order": "none"}, "notes_on_the_results": {"notes": ["In 10²¹ V/m², Vzz comes out as −0.75 (asymmetry 0.98) at In. That isn't given as a value, since it changes much with the k-points.", "At Pt2, a coarser mesh of k-points changes the gradient by 7%.", "By Löwdin's projections in the DFT code, Pt1's d orbitals hold 9.07 electrons, and dxy + dx²−y² − (dxz + dyz)/2 − dz² is +0.01, with z along the axis of Vzz; Pt2's d orbitals hold 9.07 electrons, and dxy + dx²−y² − (dxz + dyz)/2 − dz² is +0.02, with z along the axis of Vzz. These counts move charge from anions to cations, so they compare only between sites with like neighbours, and to about 0.03 electron. A positive imbalance makes Vzz more positive, but uneven p orbitals, which aren't counted, often outweigh it.", "The gradient at Pt1 and Pt2 is what is left of large parts that cancel.", "At Sc1, Sc2 and Sc3, a coarser mesh of k-points may change the gradient by up to a quarter, or by 0.04 × 10²¹ V/m² where it is small.", "We haven't compared a gradient at Pt1 and Pt2 with measurement, so the known error doesn't cover it.", "Where the asymmetry is near 1, Vzz's sign and axis say little.", "The remaining notes are on the crystal's structure and ground state.", "Another structure of this formula, one built by analogy with a form of Sc₃Ir₄In, in space group R-3m, lies 16 meV per atom below the crystal."]}, "run_times": {"this_property": ["r²SCAN single point with electric field gradients (16 atoms, 630 k-points): 3.7 min on 4 vCPUs (Intel Xeon).", "r²SCAN single point with electric field gradients on a coarser k-mesh as a check (16 atoms, 320 k-points): 91 s on 4 vCPUs (Intel Xeon).", "r²SCAN single point (16 atoms, 320 k-points): 22 s on 16 vCPUs (AMD EPYC).", "Together these used 27 vCPU-minutes."]}}